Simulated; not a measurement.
{"material": "amorphous SiO₂/largely crystalline HfO₂ with an oxide layer of 75% Sn and 25% Ti", "family": "dipole layers between amorphous silica and largely crystalline hafnia", "design": {"dopant": "Ti", "codopant": "Sn", "share": 75}, "added_cations_1e14_per_cm2": {"Sn": 5.44, "Ti": 1.81}, "method": "Learned potentials made this structure. NEP89 quenched the two films, and PET-MAD relaxed them, and then, with every mass set to 25 u, melted the middle of the stack at 5000 K, held it at 3200 K for 4.5 ps, cooled it to 1400 K in 9 ps and then to 100 K, and relaxed it. r²SCAN at 500 eV (PAW, Γ point, dipole correction) then relaxed it for up to 12 steps, towards 0.12 eV/Å. Atoms tagged 0 stayed where the potentials put them, and those tagged 2 moved as one body. The undoped stacks' and crystalline oxides' values were calculated beforehand in the DFT code, with the same PAW files. A threshold shift is the vacuum step of a blank, which is the same stack with a layer of HfO₂, less this stack's.", "check_against_measurements": "This method missed its check: for six elements, differences between mean shifts were 0.32 V off, where 0.25 was allowed and predicting no change gives 0.44. That supports a large change's direction, and not its size. The other quantities are unchecked. No measured shift was compared for Sn. Measured with Ti alone, in other stacks: about +0.25 V for 1 nm of its oxide (Maeng et al., Applied Physics Letters 96, 082905, 2010).", "limits": "There is no silicon channel, gate metal or fixed charge, and the layer was put at the interface by hand. The potentials have no explicit long-range electrostatics. PET-MAD's energies favour large dipoles more than r²SCAN's do, so it probably exaggerates differences between layers. The slab's free faces can set its gap. The melt's height is fixed by an assumed volume for each oxide, which the added thickness mostly repeats.", "note": "This is one small glass. Its step scatters from glass to glass by 0.6 to 1.2 V, depending on the layer, so only the mean of many is a prediction. A state's shares are as the DFT code divides it among the atoms, and another division would give other shares.", "zero_of_the_shifts": "The blank only adds HfO₂ to HfO₂, which should shift nothing, yet its vacuum step lies 0.26 ± 0.05 V from that of the stack with no layer, for an unknown cause. So the zero of these shifts is unsure by about that much, and those from the blank were mostly more negative than the measured ones. This layer's mean shift is negative from the blank and positive from the stack with no layer, so the calculation doesn't show which way it moves a threshold.", "threshold_shift_of_all_cells_V": {"mean": -0.177, "standard_error": 0.064, "cells": 120, "mean_from_the_stack_with_no_layer": 0.059}, "r2SCAN": {"vacuum_step_hafnia_less_silica_eV": -1.674, "slab_gap_eV": 2.834, "highest_filled_state_shares": {"Si": 0.0, "O": 0.95, "Hf": 0.05, "Sn": 0.0, "Ti": 0.0}, "lowest_empty_state_shares": {"Si": 0.02, "O": 0.55, "Hf": 0.04, "Sn": 0.32, "Ti": 0.07}, "threshold_shift_V": -0.301, "largest_force_left_eV_per_angstrom": 0.106, "dopants": {"Sn": {"effective_coordination_number": 4.84, "oxygen_bond_angstrom": 2.017, "share_of_its_oxygens_on_Si": 0.42, "share_of_its_oxygens_on_Hf": 0.54}, "Ti": {"effective_coordination_number": 4.09, "oxygen_bond_angstrom": 1.85, "share_of_its_oxygens_on_Si": 0.67, "share_of_its_oxygens_on_Hf": 0.0}}, "Si_O_Si_bridges": 39, "oxygens_on_one_Si": 18, "O_O_bonds": 0}, "structure_from_the_learned_potentials": {"cell_angstrom": [10.5, 10.5, 29.0], "elements": "Si Si O O O Si O Si Si O O Si O O Si O O O O O O Si O O Si Si Si Si O O O Si O O O O Si O Si O O O O O Si O O O Si O O Si O Si O O Si O O O Si O Si O O O O O Si O Si O O O O Hf O Hf O Hf O O Hf O Hf Hf O O Hf O O O Hf O Hf O Hf O O O Hf O Hf O Hf Hf O Hf O O O O O O O O O O O O Hf O O O O Hf Hf O O Hf O O O Hf Hf Hf O Hf O O Hf O O O O O O O O Sn Sn O O O Ti O O Ti Sn Sn O Sn Sn O O O O O", "tags": "011011000100011110110110101111011001110111111100100100111010000011000100212111112222122221121212211111221112212111212121221212121222212221112211111111111111111111111111", "positions_angstrom": [[5.265, 9.789, 6.104], [7.653, 5.68, 9.158], [5.167, 7.255, 16.931], [4.364, 3.748, 6.509], [8.668, 5.071, 10.283], [1.761, 5.819, 11.966], [2.082, 4.79, 7.16], [4.171, 7.804, 8.118], [0.012, 1.104, 6.831], [4.776, 0.594, 11.803], [4.382, 6.175, 7.837], [0.307, 8.926, 5.84], [2.952, 1.602, 7.314], [3.62, 0.346, 14.595], [8.666, 9.035, 11.122], [9.711, 6.263, 15.319], [7.549, 7.854, 15.912], [5.263, 8.869, 7.482], [9.931, 2.816, 10.894], [7.823, 10.45, 11.139], [6.665, 4.502, 8.63], [3.864, 7.702, 11.186], [1.78, 2.929, 9.05], [0.81, 10.486, 5.943], [0.557, 10.222, 12.755], [8.231, 9.89, 6.077], [1.083, 3.112, 16.934], [6.686, 6.773, 11.718], [2.958, 4.84, 12.475], [10.087, 9.279, 11.884], [0.596, 0.721, 8.329], [5.956, 8.05, 15.738], [10.213, 3.744, 13.315], [3.448, 6.298, 5.468], [4.139, 8.991, 5.178], [7.704, 8.027, 11.988], [3.19, 0.86, 11.352], [6.674, 2.477, 10.607], [2.056, 1.378, 8.647], [2.487, 6.894, 11.016], [9.115, 8.383, 9.69], [0.705, 9.458, 14.239], [6.777, 6.633, 10.099], [7.018, 5.631, 12.835], [10.084, 4.306, 10.227], [2.917, 0.597, 9.764], [1.498, 8.148, 5.049], [10.365, 4.466, 8.636], [9.652, 2.471, 12.461], [6.758, 9.815, 5.418], [2.825, 8.132, 7.259], [5.854, 3.404, 9.563], [8.307, 6.558, 7.929], [2.994, 7.885, 5.652], [4.188, 8.172, 9.671], [1.945, 0.115, 12.075], [3.94, 3.711, 11.856], [8.932, 0.849, 6.468], [10.357, 1.145, 13.052], [9.318, 9.075, 5.15], [3.603, 5.219, 6.729], [0.397, 2.699, 6.721], [4.455, 2.186, 7.116], [5.073, 0.924, 6.279], [4.654, 4.112, 10.433], [0.739, 5.053, 11.012], [5.297, 2.321, 8.515], [10.45, 8.149, 7.258], [1.056, 3.74, 7.83], [5.079, 6.861, 11.831], [9.045, 8.014, 8.088], [8.076, 9.159, 7.51], [2.105, 5.718, 23.892], [9.006, 0.382, 15.798], [9.1, 5.718, 23.888], [0.371, 10.471, 16.206], [7.22, 10.02, 18.1], [3.9, 5.65, 19.778], [2.088, 4.832, 20.251], [7.528, 0.63, 19.773], [9.094, 2.908, 23.948], [2.099, 0.467, 23.898], [0.352, 1.759, 23.526], [0.355, 0.506, 21.942], [8.951, 3.44, 18.349], [9.107, 9.597, 22.428], [9.105, 0.469, 23.899], [0.351, 3.232, 22.139], [3.852, 7.008, 23.524], [3.736, 1.858, 18.06], [5.549, 4.518, 20.336], [5.602, 8.157, 23.951], [7.118, 5.766, 19.829], [5.598, 0.467, 23.884], [1.851, 8.707, 18.486], [7.36, 0.5, 21.941], [2.103, 4.345, 22.42], [9.042, 4.769, 20.246], [4.374, 4.637, 18.039], [2.152, 1.752, 20.242], [5.589, 2.914, 18.062], [5.758, 9.774, 20.286], [9.098, 4.343, 22.422], [7.338, 5.754, 21.942], [0.351, 5.711, 19.753], [3.791, 0.758, 19.838], [2.598, 7.091, 15.507], [5.595, 4.347, 22.424], [2.105, 2.91, 23.948], [7.691, 7.349, 18.67], [2.102, 8.16, 23.95], [0.391, 7.567, 19.316], [2.161, 9.683, 20.219], [5.683, 1.802, 19.72], [7.357, 8.478, 22.139], [7.594, 2.012, 17.782], [5.598, 5.715, 23.902], [9.134, 10.054, 20.352], [3.84, 0.498, 21.936], [0.411, 10.42, 18.235], [5.603, 9.589, 22.421], [5.595, 2.908, 23.948], [3.979, 9.72, 18.372], [3.854, 8.474, 22.131], [9.976, 3.313, 16.363], [3.847, 1.758, 23.518], [3.717, 0.458, 16.533], [3.85, 3.222, 22.123], [5.512, 1.759, 16.345], [7.352, 7.007, 23.526], [0.355, 8.478, 22.129], [0.357, 5.755, 21.937], [7.345, 3.228, 22.129], [0.349, 1.026, 19.909], [0.355, 7.011, 23.52], [2.104, 9.596, 22.422], [3.857, 5.751, 21.94], [5.784, 8.658, 18.566], [0.032, 8.31, 16.596], [9.059, 2.09, 19.884], [7.348, 1.761, 23.52], [9.108, 8.158, 23.951], [7.16, 4.458, 18.298], [2.879, 6.862, 18.424], [2.985, 2.431, 11.654], [5.434, 7.036, 19.794], [7.403, 4.006, 15.124], [5.46, 8.031, 14.233], [3.639, 8.856, 12.257], [9.274, 4.408, 14.844], [7.111, 0.581, 16.113], [5.148, 3.388, 12.922], [9.788, 5.469, 17.964], [2.212, 9.579, 16.634], [6.033, 4.57, 14.012], [4.82, 5.13, 15.155], [8.083, 2.301, 12.794], [6.83, 1.253, 11.964], [4.844, 9.808, 13.496], [3.539, 5.774, 16.58], [5.588, 9.624, 16.265], [8.976, 7.153, 17.135], [0.849, 7.461, 14.825], [1.984, 4.376, 16.589], [0.906, 6.524, 13.126], [0.532, 2.924, 18.483], [6.549, 0.365, 13.851], [1.563, 1.674, 16.284]]}, "structure_after_r2SCAN": {"cell_angstrom": [10.5, 10.5, 29.0], "elements": "Si Si O O O Si O Si Si O O Si O O Si O O O O O O Si O O Si Si Si Si O O O Si O O O O Si O Si O O O O O Si O O O Si O O Si O Si O O Si O O O Si O Si O O O O O Si O Si O O O O Hf O Hf O Hf O O Hf O Hf Hf O O Hf O O O Hf O Hf O Hf O O O Hf O Hf O Hf Hf O Hf O O O O O O O O O O O O Hf O O O O Hf Hf O O Hf O O O Hf Hf Hf O Hf O O Hf O O O O O O O O Sn Sn O O O Ti O O Ti Sn Sn O Sn Sn O O O O O", "tags": "011011000100011110110110101111011001110111111100100100111010000011000100212111112222122221121212211111221112212111212121221212121222212221112211111111111111111111111111", "positions_angstrom": [[5.265, 9.789, 6.104], [7.629, 5.7, 9.153], [5.179, 7.581, 16.842], [4.364, 3.748, 6.509], [8.654, 5.129, 10.283], [1.721, 5.923, 11.968], [2.082, 4.79, 7.16], [4.171, 7.804, 8.118], [0.012, 1.104, 6.831], [4.811, 0.754, 11.749], [4.382, 6.175, 7.837], [0.307, 8.926, 5.84], [2.952, 1.602, 7.314], [3.632, 0.633, 14.475], [8.658, 9.142, 11.07], [9.64, 6.575, 15.219], [7.571, 8.209, 15.832], [5.263, 8.869, 7.482], [9.955, 2.899, 10.884], [7.85, 10.571, 11.078], [6.665, 4.502, 8.63], [3.855, 7.808, 11.195], [1.782, 2.929, 9.047], [0.81, 10.486, 5.943], [0.545, 10.37, 12.687], [8.231, 9.89, 6.077], [1.091, 3.465, 16.778], [6.67, 6.886, 11.684], [2.925, 4.935, 12.428], [10.068, 9.41, 11.847], [0.596, 0.721, 8.329], [5.978, 8.363, 15.657], [10.222, 3.912, 13.264], [3.448, 6.298, 5.468], [4.139, 8.991, 5.178], [7.663, 8.16, 11.923], [3.209, 0.952, 11.32], [6.687, 2.588, 10.603], [2.056, 1.378, 8.647], [2.434, 7.071, 11.103], [9.12, 8.422, 9.681], [0.708, 9.638, 14.17], [6.742, 6.667, 10.076], [7.061, 5.772, 12.81], [10.078, 4.386, 10.217], [2.952, 0.631, 9.75], [1.498, 8.148, 5.049], [10.365, 4.466, 8.636], [9.662, 2.614, 12.454], [6.758, 9.815, 5.418], [2.825, 8.132, 7.259], [5.823, 3.437, 9.545], [8.307, 6.558, 7.929], [2.994, 7.885, 5.652], [4.177, 8.187, 9.661], [1.937, 0.222, 12.018], [3.914, 3.806, 11.827], [8.932, 0.849, 6.468], [10.384, 1.297, 13.042], [9.318, 9.075, 5.15], [3.603, 5.219, 6.729], [0.397, 2.699, 6.721], [4.455, 2.186, 7.116], [5.073, 0.924, 6.279], [4.617, 4.166, 10.387], [0.718, 5.195, 10.966], [5.297, 2.321, 8.515], [10.45, 8.149, 7.258], [1.056, 3.74, 7.83], [5.06, 6.945, 11.843], [9.045, 8.014, 8.088], [8.076, 9.159, 7.51], [2.128, 6.164, 23.765], [9.023, 0.7, 15.707], [9.123, 6.164, 23.762], [0.401, 10.796, 16.065], [7.237, 10.416, 17.974], [3.924, 6.056, 19.657], [2.116, 5.239, 20.143], [7.55, 1.051, 19.648], [9.117, 3.354, 23.821], [2.122, 0.913, 23.771], [0.374, 2.205, 23.399], [0.378, 0.952, 21.816], [8.969, 3.832, 18.199], [9.13, 10.043, 22.302], [9.128, 0.915, 23.773], [0.374, 3.678, 22.013], [3.876, 7.453, 23.397], [3.752, 2.258, 17.909], [5.568, 4.942, 20.217], [5.625, 8.603, 23.824], [7.14, 6.162, 19.71], [5.621, 0.913, 23.758], [1.852, 9.098, 18.384], [7.383, 0.946, 21.815], [2.126, 4.791, 22.294], [9.063, 5.188, 20.121], [4.39, 5.012, 17.941], [2.163, 2.146, 20.1], [5.612, 3.3, 17.9], [5.782, 10.192, 20.158], [9.121, 4.789, 22.296], [7.361, 6.2, 21.815], [0.382, 6.112, 19.638], [3.804, 1.176, 19.702], [2.645, 7.408, 15.342], [5.618, 4.793, 22.298], [2.128, 3.356, 23.822], [7.719, 7.751, 18.57], [2.126, 8.606, 23.823], [0.412, 7.966, 19.243], [2.198, 10.085, 20.098], [5.707, 2.224, 19.57], [7.38, 8.924, 22.012], [7.613, 2.4, 17.635], [5.621, 6.161, 23.776], [9.153, 10.484, 20.216], [3.863, 0.944, 21.81], [0.433, 10.786, 18.096], [5.626, 10.035, 22.294], [5.618, 3.354, 23.822], [4.004, 10.126, 18.242], [3.876, 8.92, 22.005], [9.992, 3.695, 16.22], [3.87, 2.204, 23.391], [3.712, 0.826, 16.409], [3.872, 3.668, 21.997], [5.537, 2.094, 16.201], [7.375, 7.453, 23.399], [0.378, 8.924, 22.002], [0.38, 6.201, 21.81], [7.368, 3.674, 22.003], [0.357, 1.429, 19.76], [0.378, 7.457, 23.393], [2.127, 10.042, 22.296], [3.88, 6.197, 21.814], [5.789, 9.059, 18.46], [0.067, 8.61, 16.522], [9.07, 2.509, 19.749], [7.371, 2.207, 23.393], [9.13, 8.604, 23.825], [7.181, 4.848, 18.183], [2.87, 7.239, 18.286], [2.973, 2.515, 11.641], [5.451, 7.442, 19.669], [7.41, 4.237, 15.092], [5.49, 8.276, 14.155], [3.701, 9.046, 12.179], [9.238, 4.731, 14.678], [7.132, 0.911, 16.019], [5.125, 3.556, 12.902], [9.831, 5.849, 17.84], [2.234, 9.925, 16.52], [6.015, 4.748, 13.973], [4.836, 5.395, 15.095], [8.098, 2.448, 12.792], [6.877, 1.367, 11.938], [4.849, 10.027, 13.445], [3.554, 6.126, 16.478], [5.608, 9.938, 16.159], [8.983, 7.503, 17.039], [0.841, 7.682, 14.764], [2.0, 4.731, 16.449], [0.856, 6.554, 13.171], [0.548, 3.271, 18.332], [6.565, 0.577, 13.781], [1.567, 2.02, 16.132]]}, "run_times": ["melt and quench of 2 cells with the learned potential PET-MAD, 64 runs (168 atoms): 2,033 to 5,583 s each on 4 vCPUs (AMD EPYC, Intel Xeon).", "r²SCAN relaxation, 127 runs (168 atoms): 109 to 1,089 s each on 16 vCPUs (AMD EPYC, Intel Xeon).", "HSE06 single point, 3 runs (168 atoms): 490 to 1,494 s each on 16 vCPUs (AMD EPYC, Intel Xeon)."]}